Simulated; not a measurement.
{"formula": "MoFe4Ni", "space_group": "F-43m", "property": "magnetocrystalline anisotropy and orbital moments", "method": {"name": "r²SCAN with spin–orbit coupling, by second variation with a local stand-in for r²SCAN's exchange–correlation kernel in the spins' response", "program": "dft", "known_error": "We haven't tested its orbital moments against measurements."}, "notes": ["Orbital moments are means over a site's atoms, within atomic spheres, in second variation, and positive where parallel to the atom's spin.", "The finest k-mesh has 512 points, with 52 empty bands and a smearing of 0.1 eV.", "The remaining notes are on the crystal's structure and ground state.", "r²SCAN puts the magnetic metals Cr, Fe and Co too low in energy beside many of their compounds, so one that has been made can seem unstable, most of all where that element is among its competing phases.", "r²SCAN can give a metal moments that are too large, or that the real one lacks, and can choose the wrong order."], "structure": {"cell": {"a": 6.616}, "sites": [["Mo", "4a", 0, 0, 0], ["Fe", "16e", 0.625, 0.625, 0.625], ["Ni", "4c", 0.25, 0.25, 0.25]], "relaxed_in": "r²SCAN", "starting_structure": "a calculated one from the Alexandria database"}, "values": {"anisotropy_constant_MJ_per_m3": null, "spin_magnetisation_T": 1.26, "orbital_moments_μB": {"spins along a": {"Mo": -0.015, "Fe": 0.039, "Ni": 0.039}}}, "ground_state": {"method": "r²SCAN", "program": "dft", "energy_above_hull_meV_per_atom": 235, "magnetic_order": "ferrimagnetic"}, "notes_on_the_results": {"notes": ["In the calculated order, spins are parallel out to 2.34 Å, and opposed in all of the Fe–Mo pairs at 2.74 Å. The real crystal's pattern can be another.", "Spin–orbit coupling is added to the collinear state by second variation. In r²SCAN the spin moments within atomic spheres are Mo −1.26, Fe 2.31, Ni 0.48 μB.", "The crystal and its order are cubic, so to second order in the coupling no direction is favoured. The fourth-order constant that is left isn't calculated. In a metal it is usually some hundredths of a MJ/m³, but can be much more where an atom has a large orbital moment."]}, "run_times": {"this_property": ["r²SCAN single point with force-theorem magnetic anisotropy (6 atoms, 8×8×8 k-mesh, spin-polarised): 66 s on 4 vCPUs (Intel Xeon)."]}}